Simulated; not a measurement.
{"formula": "Na2PtO3", "space_group": "C2/c", "property": "spin–orbit splittings at the band edges", "method": {"name": "r²SCAN with spin–orbit coupling", "program": "dft", "known_error": "In our tests on 11 semiconductors with no atom heavier than tellurium, r²SCAN's split-off energies were typically 5% under the measured ones (in Carrier and Wei, arXiv:cond-mat/0403409), while its gaps are usually too narrow, and its spin splittings have had only one test against measurement (Sakano et al., arXiv:1205.3005)."}, "notes": ["The bands, and so the gap, were made self-consistent with spin–orbit coupling, with no atom moved.", "The crystal has an inversion, which with time reversal keeps every level twofold, so no band's spins are split.", "Coordinates of k are in the reciprocal axes of the conventional cell.", "The remaining notes are on the crystal's structure and ground state.", "A real form can lie above another if it is made at high pressure or temperature. DFT can also misrank two forms, as r²SCAN puts rutile above anatase, and hcp Co above bcc.", "In our tests on compounds of Rh, Ir, Pd, Pt or Au with oxygen or a halogen, the gap in r²SCAN was typically 30 to 50% narrower than HSE06's, which may itself be too wide."], "structure": {"cell": {"a": 5.432, "b": 9.411, "c": 10.655, "beta": 99.92}, "sites": [["Na", "4c", 0.25, 0.25, 0], ["Na", "4e", 0, 0.5848, 0.25], ["Na", "8f", 0.239, 0.4202, 0.4999], ["Pt", "4e", 0, 0.2506, 0.25], ["Pt", "4e", 0, 0.9176, 0.25], ["O", "8f", 0.1037, 0.0843, 0.1454], ["O", "8f", 0.1451, 0.2354, 0.6453], ["O", "8f", 0.1449, 0.4043, 0.1455]], "relaxed_in": "r²SCAN", "starting_structure": "a measured one from the Crystallography Open Database"}, "values": {"r²SCAN_gap_without_the_coupling_eV": 1.9, "r²SCAN_gap_with_the_coupling_eV": 1.88, "valence_top_at": "zone-boundary point k = (0.5, 0.5, 0)", "conduction_bottom_at": "near k = (0.63, 0, −0.28)", "valence_spin_splitting_meV": 0, "valence_spin_splitting_coefficient_α_eV_Å": 0, "conduction_spin_splitting_meV": 0, "conduction_spin_splitting_coefficient_α_eV_Å": 0}, "ground_state": {"method": "r²SCAN", "program": "dft", "energy_above_hull_meV_per_atom": 6, "magnetic_order": "none"}, "notes_on_the_results": {"notes": ["Without the coupling, neither edge is a threefold level that lies clear of the other bands, so no split-off energy is given.", "The remaining notes are on the crystal's structure and ground state.", "The crystal lies 6 meV per atom above another structure of this formula, a measured one (COD 1539411) in space group Fddd."]}, "run_times": {"this_property": ["r²SCAN+SOC single point with band energies (24 atoms, 40 k-points, with a search for the band edges over many further k-points): 25 s on 16 vCPUs (AMD EPYC)."]}}